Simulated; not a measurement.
{"material": "BaPb", "space_group": "Cmcm (63)", "method": "Plane-wave PAW DFT in our DFT code, on a perfect, fully ordered crystal, which may really be disordered, or stable only at another pressure or temperature. The main method, r²SCAN, relaxed it at 0 K within its space group, and searched its primitive cell for a lower electronic or magnetic state. Its Fermi surface is in r²SCAN, PBEsol, LAK (the meta-GGA of Lebeda, Aschebrock and Kümmel), HSE06 and r²SCAN with spin–orbit coupling, all from that structure and any moments, with no further search. Spin–orbit coupling is left out unless it's named. The interpolated bands were cut into sheets at a row of energies, for a thermal mean at 295 K, and Chambers's formula was summed over the electrons' semiclassical orbits on them, without magnetic breakdown. Except in any section on phonons, the scattering isn't calculated. Every state is assumed to have either the same mean free path λ or the same relaxation time, whose size then cancels from the weak-field Hall coefficient.", "definitions": "The Hall tensor R is that of E = (R B) × J, and is negative for electrons. Its mean is a third of its trace. The Hall density is 1/|eR|, from that mean, and counts the carriers only for a single round pocket. ρλ is the resistivity times an equal path, and its mean is that of the mean conductivity. The Hall mobility is the size of the mean R over the mean resistivity, so in an anisotropic metal it mixes directions. It's left out where the anisotropy is extreme, or puts it above the mobility for every choice of axes. The ballistic conductance is per area of the named plane. x lies along a, y in the plane of a and b, and z at right angles to both.", "tests": "Our tests, as shares of a Hall tensor's largest component (or of 0.5e-10 m³/C, if that is more), for assumed scattering: in the main method, finer meshes and sheets moved about 4,000 metals' tensors at 0 K by a median 0.3%, about one in 100 by over 10%, and the worst by 56%. Our own sum over the triangles stands in for the orbits where the usual sheets failed, where ρλ differs over tenfold between directions, or where the tensors at 0 and 295 K lie very far apart. In PBEsol, VASP with BoltzTraP2 repeated 131 cells of up to 8 atoms within a median 2.5% for equal paths and 5% for equal times, though a tenth were over about 20% off, and the worst 73%. The finer settings moved the mean transverse magnetoresistance at 100 T nm by a median 0.3% of itself and up to 20%, where it's over 0.001%. HSE06's k-mesh is twice as coarse as the others', and neither it nor the phonons' meshes were tested.", "lab_check": "Our Hall coefficients missed their lab check, which was fixed beforehand for equal paths. In 15 nonmagnetic compounds at room temperature, two of them silicides and none an aluminide, the main method's differed from the measured ones by a median 59%, with one sign wrong, and 5 of 14 elements' signs were wrong too. For equal times the compounds' differed by 57%, with no sign wrong. With the phonons' own scattering they differed by 39%, with no sign wrong, in the 14 that gave a value. Most of the measurements are of films or were read off figures, and three doubtful ones were left out. Other studies of three of our worst misses, which we looked for only afterwards, differ from those used by up to tenfold and lie nearer to ours, so these figures may overstate our errors up to twofold.", "series": ["The Ba–Pb system: Hall coefficients", "Crystals in Cmcm with 2 Ba and 2 X in the primitive cell: Hall coefficients"], "doubts": ["Some of these results are doubtful; see the notes after them."], "with_the_phonons'_scattering": {"method": "The linearised Boltzmann equation was solved at 295 K, at each functional's own 0 K lattice and without spin–orbit coupling, with harmonic phonons and their couplings from density-functional perturbation theory. It leaves out thermal expansion, anharmonicity, defects and all other scattering. The mean free path is ρλ over the resistivity, averaged over three axes.", "by_method": {"r²SCAN": {"Hall_coefficient_1e-10_m3_C": {"field along a": -41.4, "field along b": -6.54, "field along c": -37.7, "mean": -28.6}, "resistivity_uohm_cm": {"along a": 43.9, "along b": 199.0, "along c": 30.0, "mean": 49.1}, "mean_free_path_nm": 11.4, "Hall_mobility_cm2_V_s": 58.0, "cell_lengths_A": [5.386, 12.746, 4.867]}, "PBEsol": {"Hall_coefficient_1e-10_m3_C": {"field along a": -21.5, "field along b": -6.9, "field along c": -28.7, "mean": -19.0}, "resistivity_uohm_cm": {"along a": 47.9, "along b": 180.0, "along c": 31.7, "mean": 51.7}, "mean_free_path_nm": 8.59, "Hall_mobility_cm2_V_s": 37.0, "cell_lengths_A": [5.292, 12.634, 4.784]}, "RPBE": {"Hall_coefficient_1e-10_m3_C": {"field along a": -28.2, "field along b": -6.05, "field along c": -29.3, "mean": -21.2}, "resistivity_uohm_cm": {"along a": 50.1, "along b": 166.0, "along c": 32.3, "mean": 52.7}, "mean_free_path_nm": 8.53, "Hall_mobility_cm2_V_s": 40.0, "cell_lengths_A": [5.465, 13.113, 4.971]}}, "the_resistivity's_lab_check": "This method missed its lab check. At room temperature the main method differed from the measured phonon-limited resistivities of 10 compounds by a factor of 1.6 on average (7 too low). Studies of one compound can differ by 70%. It differed from 16 less certain values, most of which include defects' resistance, by a factor of 1.9 on average (15 too low)."}, "Hall_coefficient_at_295_K_for_assumed_scattering_1e-10_m3_C": {"r²SCAN": {"equal_mean_free_paths": {"field along a": -43.9, "field along b": 9.47, "field along c": -37.9, "mean": -24.1}, "equal_relaxation_times": {"field along a": -34.7, "field along b": 5.94, "field along c": -25.6, "mean": -18.1}}, "PBEsol": {"equal_mean_free_paths": {"field along a": -29.4, "field along b": 4.81, "field along c": -26.1, "mean": -16.9}, "equal_relaxation_times": {"field along a": -21.2, "field along b": -1.43, "field along c": -20.4, "mean": -14.4}}, "LAK": {"equal_mean_free_paths": {"field along a": -44.3, "field along b": 10.7, "field along c": -36.0, "mean": -23.2}, "equal_relaxation_times": {"field along a": -30.4, "field along b": 8.6, "field along c": -22.8, "mean": -14.9}}, "HSE06": {"equal_mean_free_paths": {"field along a": -45.1, "field along b": 11.2, "field along c": -40.2, "mean": -24.7}, "equal_relaxation_times": {"field along a": -36.7, "field along b": 6.56, "field along c": -27.9, "mean": -19.4}}, "r²SCAN with spin–orbit coupling": {"equal_mean_free_paths": {"field along a": -50.4, "field along b": 11.8, "field along c": -39.2, "mean": -25.9}, "equal_relaxation_times": {"field along a": -43.3, "field along b": 6.08, "field along c": -27.9, "mean": -21.7}}}, "its_mean_for_equal_paths": {"sign": "All 5 methods with a value have it negative, though they share that assumption.", "range_across_methods_1e-10_m3_C": 9.0, "as_percent_of_their_mean_size": 39.0}, "from_that_mean": {"r²SCAN": {"sign": "as of electrons", "Hall_density_1e22_per_cm3": 0.259, "Hall_density_per_atom": 0.108, "Hall_mobility_for_each_nm_of_path_cm2_V_s": 3.99}, "PBEsol": {"sign": "as of electrons", "Hall_density_1e22_per_cm3": 0.369, "Hall_density_per_atom": 0.154, "Hall_mobility_for_each_nm_of_path_cm2_V_s": 3.41}, "LAK": {"sign": "as of electrons", "Hall_density_1e22_per_cm3": 0.269, "Hall_density_per_atom": 0.112, "Hall_mobility_for_each_nm_of_path_cm2_V_s": 3.72}, "HSE06": {"sign": "as of electrons", "Hall_density_1e22_per_cm3": 0.252, "Hall_density_per_atom": 0.105, "Hall_mobility_for_each_nm_of_path_cm2_V_s": 3.98}, "r²SCAN with spin–orbit coupling": {"sign": "as of electrons", "Hall_density_1e22_per_cm3": 0.241, "Hall_density_per_atom": 0.1, "Hall_mobility_for_each_nm_of_path_cm2_V_s": 4.12}}, "by_band_in_r²SCAN_for_equal_paths": {"about": "The bands near the Fermi level, upwards in energy, but for those with next to no part. Two that a screw axis sticks together on a face of the zone count as one.", "bands": [{"percent_of_the_conductivity": 50.1, "part_of_the_mean_Hall_coefficient_1e-10_m3_C": 16.5}, {"percent_of_the_conductivity": 49.9, "part_of_the_mean_Hall_coefficient_1e-10_m3_C": -40.6}]}, "magnetoresistance": {"about": "The rise of the resistivity in a field, in % and to no finer than 0.001, for equal paths. It depends only on the field times the path. A mean is over fields and currents along x, y and z. These values have no lab check.", "transverse_mean": {"r²SCAN": {"100 T nm": 1.4, "1000 T nm": 88.0}, "PBEsol": {"100 T nm": 1.3, "1000 T nm": 71.0}, "LAK": {"100 T nm": 1.5, "1000 T nm": 91.0}, "HSE06": {"100 T nm": 1.5, "1000 T nm": 91.0}, "r²SCAN with spin–orbit coupling": {"100 T nm": 1.4, "1000 T nm": 88.0}}, "longitudinal_mean": {"r²SCAN": {"100 T nm": 0.39, "1000 T nm": 8.4}, "PBEsol": {"100 T nm": 0.39, "1000 T nm": 8.4}, "LAK": {"100 T nm": 0.37, "1000 T nm": 8.2}, "HSE06": {"100 T nm": 0.43, "1000 T nm": 8.9}, "r²SCAN with spin–orbit coupling": {"100 T nm": 0.3, "1000 T nm": 7.4}}, "in_r²SCAN_at_100_T_nm": {"field along x": {"current along x": 0.14, "current along y": 1.2, "current along z": 0.36}, "field along y": {"current along x": 3.1, "current along y": 0.88, "current along z": 2.6}, "field along z": {"current along x": 0.36, "current along y": 1.0, "current along z": 0.14}}}, "Fermi_surface": {"r²SCAN": {"rho_lambda_1e-16_ohm_m2": {"along a": 54.4, "along b": 179.0, "along c": 39.0, "mean": 60.5}, "mean_speed_1e5_m_s": 5.67, "ballistic_conductance_1e15_S_m2": {"(001)": 0.16, "(100)": 0.125, "(010)": 0.0597, "(110)": 0.12, "(101)": 0.152, "(011)": 0.151, "(111)": 0.147}}, "PBEsol": {"rho_lambda_1e-16_ohm_m2": {"along a": 45.1, "along b": 129.0, "along c": 32.8, "mean": 49.6}, "mean_speed_1e5_m_s": 5.26, "ballistic_conductance_1e15_S_m2": {"(001)": 0.191, "(100)": 0.15, "(010)": 0.0781, "(110)": 0.146, "(101)": 0.183, "(011)": 0.182, "(111)": 0.178}}, "LAK": {"rho_lambda_1e-16_ohm_m2": {"along a": 54.5, "along b": 178.0, "along c": 41.5, "mean": 62.4}, "mean_speed_1e5_m_s": 5.4, "ballistic_conductance_1e15_S_m2": {"(001)": 0.152, "(100)": 0.124, "(010)": 0.0594, "(110)": 0.119, "(101)": 0.146, "(011)": 0.144, "(111)": 0.142}}, "HSE06": {"rho_lambda_1e-16_ohm_m2": {"along a": 55.6, "along b": 180.0, "along c": 40.4, "mean": 62.1}, "mean_speed_1e5_m_s": 6.43, "ballistic_conductance_1e15_S_m2": {"(001)": 0.155, "(100)": 0.122, "(010)": 0.0594, "(110)": 0.117, "(101)": 0.148, "(011)": 0.146, "(111)": 0.143}}, "r²SCAN with spin–orbit coupling": {"rho_lambda_1e-16_ohm_m2": {"along a": 58.2, "along b": 186.0, "along c": 39.9, "mean": 63.0}, "mean_speed_1e5_m_s": 4.91, "ballistic_conductance_1e15_S_m2": {"(001)": 0.156, "(100)": 0.119, "(010)": 0.0569, "(110)": 0.114, "(101)": 0.145, "(011)": 0.148, "(111)": 0.141}}}, "at_0_K": {"Hall_coefficient_1e-10_m3_C": {"r²SCAN": {"equal_mean_free_paths": {"field along a": -44.7, "field along b": 9.48, "field along c": -39.4, "mean": -24.9}, "equal_relaxation_times": {"field along a": -35.3, "field along b": 6.11, "field along c": -26.7, "mean": -18.6}}, "PBEsol": {"equal_mean_free_paths": {"field along a": -29.3, "field along b": 4.85, "field along c": -27.4, "mean": -17.3}, "equal_relaxation_times": {"field along a": -21.4, "field along b": -1.72, "field along c": -21.4, "mean": -14.9}}, "LAK": {"equal_mean_free_paths": {"field along a": -45.0, "field along b": 10.6, "field along c": -37.8, "mean": -24.1}, "equal_relaxation_times": {"field along a": -30.8, "field along b": 8.79, "field along c": -24.1, "mean": -15.4}}, "HSE06": {"equal_mean_free_paths": {"field along a": -45.7, "field along b": 11.2, "field along c": -41.2, "mean": -25.2}, "equal_relaxation_times": {"field along a": -37.1, "field along b": 6.69, "field along c": -28.7, "mean": -19.7}}, "r²SCAN with spin–orbit coupling": {"equal_mean_free_paths": {"field along a": -51.4, "field along b": 11.9, "field along c": -41.5, "mean": -27.0}, "equal_relaxation_times": {"field along a": -44.0, "field along b": 6.37, "field along c": -29.6, "mean": -22.4}}}, "largest_change_of_a_component_with_finer_meshes_and_sheets_in_r²SCAN": {"equal_mean_free_paths": {"1e-10_m3_C": 0.054, "percent_of_the_largest_component": 0.1}, "equal_relaxation_times": {"1e-10_m3_C": 0.099, "percent_of_the_largest_component": 0.3}}}, "copper_calculated_likewise": {"Hall_coefficient_at_295_K_1e-10_m3_C": {"with_the_phonons'_scattering": {"r²SCAN": -0.399, "PBEsol": -0.389, "RPBE": -0.477}, "equal_mean_free_paths": {"r²SCAN": -0.357, "PBEsol": -0.358, "LAK": -0.35, "HSE06": -0.375}, "equal_relaxation_times": {"r²SCAN": -0.452, "PBEsol": -0.453, "LAK": -0.444, "HSE06": -0.472}}, "transverse_magnetoresistance_at_100_T_nm_percent": {"r²SCAN": 0.027, "PBEsol": 0.027, "LAK": 0.027, "HSE06": 0.028}}, "structure_in_r²SCAN": {"conventional_cell": {"lengths_A": [5.3863, 12.7463, 4.8667], "angles_deg": [90.0, 90.0, 90.0]}, "primitive_vectors_A": [[2.6932, -6.3732, 0.0], [2.6932, 6.3732, 0.0], [0.0, 0.0, 4.8667]], "fractional_sites": [["Ba", 0.8681, 0.1319, 0.25], ["Ba", 0.1319, 0.8681, 0.75], ["Pb", 0.578, 0.422, 0.25], ["Pb", 0.422, 0.578, 0.75]]}, "notes_on_the_results": {"doubts": ["For a field along at least one axis, the Hall coefficient's sign depends on the scattering.", "In r²SCAN its ρλ differs 4.6-fold between directions, so a polycrystal's Hall coefficient can lie far from this mean."]}, "run_times": ["r²SCAN relaxation of the crystal, with a search for lower electronic states, in our DFT code (4 atoms): 173 s on 32 vCPUs (AMD EPYC 9755).", "r²SCAN Fermi sheets at 295 K, with their orbits in a magnetic field, in our DFT code (4 atoms): 52 s on 16 vCPUs (Intel Xeon).", "r²SCAN Fermi sheets at 0 K, with their orbits in a magnetic field, in our DFT code, 2 runs (4 atoms): 16 to 77 s each on 16 vCPUs (Intel Xeon).", "PBEsol Fermi sheets at 295 K, with their orbits in a magnetic field, in our DFT code (4 atoms): 22 s on 16 vCPUs (AMD EPYC).", "PBEsol Fermi sheets at 0 K, with their orbits in a magnetic field, in our DFT code (4 atoms): 22 s on 16 vCPUs (Intel Xeon).", "LAK Fermi sheets at 295 K, with their orbits in a magnetic field, in our DFT code (4 atoms): 26 s on 16 vCPUs (AMD EPYC).", "LAK Fermi sheets at 0 K, with their orbits in a magnetic field, in our DFT code (4 atoms): 32 s on 16 vCPUs (Intel Xeon).", "HSE06 Fermi sheets at 295 K, with their orbits in a magnetic field, in our DFT code (4 atoms): 39 s on 16 vCPUs (AMD EPYC).", "HSE06 Fermi sheets at 0 K, with their orbits in a magnetic field, in our DFT code (4 atoms): 38 s on 16 vCPUs (Intel Xeon).", "r²SCAN with spin–orbit coupling Fermi sheets at 295 K, with their orbits in a magnetic field, in our DFT code (4 atoms): 117 s on 16 vCPUs (Intel Xeon).", "r²SCAN with spin–orbit coupling Fermi sheets at 0 K, with their orbits in a magnetic field, in our DFT code (4 atoms): 59 s on 16 vCPUs (Intel Xeon).", "r²SCAN phonons and their Hall coefficient, in our DFT code (4 atoms): 2,296 s on 32 vCPUs (AMD EPYC 9755).", "PBEsol relaxation of the crystal, with a search for lower electronic states, in our DFT code (4 atoms): 74 s on 32 vCPUs (Intel Xeon).", "PBEsol phonons and their Hall coefficient, in our DFT code (4 atoms): 1,102 s on 32 vCPUs (AMD EPYC 9755).", "RPBE relaxation of the crystal, with a search for lower electronic states, in our DFT code (4 atoms): 95 s on 32 vCPUs (Intel Xeon).", "RPBE phonons and their Hall coefficient, in our DFT code (4 atoms): 933 s on 32 vCPUs (Intel Xeon)."]}